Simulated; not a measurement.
{"film": "amorphous In–Zn oxide (In:Zn = 2:1)", "defect": "one added H", "method": "Plane-wave PAW DFT in VASP 6.6.1, with the potentials In_d, Ga_d_GW, Zn, O and H, at 450 eV, in a periodic amorphous cell of about 72 metal atoms, made self-consistent at the one k-point (¼, ¼, ¼). Each run begins with a rough one in PBEsol, which in a charged cell gives a BRMIX warning, as it starts from neutral atoms. Every run is a single point at a structure that r²SCAN relaxed in our DFT code, in a cell that a learned potential had quenched. A defect's structure is a minimum from a search about one site. It needn't be the lowest there, nor its charge the stable one. The cell has one defect for about 100 O, and a uniform background cancels any charge. Its O are matched to the perfect film's by the least movement, which also names any vacant site, and a distance from the defect is from the nearest of that site and its H. r²SCAN and LAK are meta-GGAs, and HSE06 is a screened hybrid. A quadrupole coupling, as NMR sees it, is C_Q = eQV_zz/h, where V_zz is the largest principal value in size of the electric field gradient at the nucleus, with the atoms at rest and no spin. η is that tensor's asymmetry, from 0 to 1, and near 1 the sign of C_Q means little. Q is 2.85783 for ²H, −25.58 for ¹⁷O, 772 for ¹¹⁵In, 107 for ⁷¹Ga and 122 for ⁶⁷Zn, in mb (Pyykkö, Mol. Phys. 116, 1328, 2018), the last good to 8%. The cores are frozen, so their polarisation is left out. The atoms described are any H, any hydroxyl's O, the nearest metal to any H on metal and, where electrons are trapped, the nearby metal or pair of metals whose spheres gain most s electrons in r²SCAN. Beside an H, those must also match the metals that hold the electrons in our DFT code. If that leaves no O or no metal, the most changed one is added, which is that within 4 Å whose 1s level the defect moves most, up or down. In, Ga and Zn count as bonded to O within 2.65, 2.35 and 2.5 Å, and to H within 2.45, 2.2 and 2.25, and H to O within 1.3.", "film's_making": "The film is modelled by 8 cubic, periodic and stoichiometric cells of 168 atoms, with no surface and no hydrogen of their own. A learned potential cooled each from a melt, at 30 K/ps from 1,900 to 700 K, at no pressure. Most compositions were cooled more slowly, but those like this one then tend to crystallise. r²SCAN relaxed the cells to zero pressure, though a cube keeps a shear stress of about 1 GPa, and aged them: it put a vacancy (neutral, and +2) or a proton at each O, or a hydride beside each metal atom, relaxed, undid that and relaxed again, and kept any form that was over 0.04 eV lower with no O–O or metal–metal bond. A wider search can still find lower ones. A sputtered or ALD film isn't made so, and its structure may differ.", "known_errors": "Against PySCF's r²SCAN with all electrons in 11 small molecules, the gradients at In, Ga and Zn were on average 10 to 12% too small with the usual potentials, and 2 to 4% with semicore ones, which free the next s and p shells. With either they were about 4% too small at O, and 3% too large at H. In four cells of amorphous InGaZnO₄, semicore potentials raised In's by 10%, Ga's by 9% and Zn's by 4%. No value here is corrected for that. In five defects' cells with the usual potentials, a cutoff of 600 eV or four k-points moved an element's in r²SCAN by under 1% on average. No larger cell was tried, and no second code has repeated a film.", "lab_check": "Against seven measured couplings of Zn, Ga and O in crystalline oxides and hydroxides, r²SCAN's median miss was 20%, which misses our bar of 15%, LAK's 20% and HSE06's 18%. r²SCAN's were 20 to 26% too small at three Ga, 43% at the one Zn, and up to 17% too large at three O. With semicore potentials, which we tried afterwards, its median miss was 18%. We found none at In or H, or in a film.", "series": "Quadrupole couplings: added H atoms in amorphous In–Zn oxide (In:Zn = 2:1)", "cell": {"name": "cell 6, site 112", "atoms_with_no_defect": "In48 Zn24 O96", "side_Å": 13.01, "film's_density_g/cm³": 6.48}, "charge": "−1", "hydrogen_is": "a hydroxyl", "atoms_within_4_Å_of_the_defect_or_described_below,_by_their_numbers_in_this_cell,_xyz_in_Å": "H 168: 0.00 0.00 0.00; O 112: 0.00 0.95 -0.25; O 86: -0.65 -1.51 -0.02; In 5: -1.77 -0.50 1.55; In 23: 0.39 -1.55 -1.98; Zn 65: 1.62 1.52 -1.37; In 44: -1.88 1.31 -1.45; In 31: -0.02 2.62 1.08; O 116: 2.10 -0.29 -1.90; O 130: -0.94 -0.05 -2.74; Zn 50: 0.46 -2.78 1.02; O 155: -3.02 0.63 0.23; In 26: 0.61 -0.04 3.29; O 107: 1.98 -2.71 -0.08; O 124: 3.13 0.03 1.24; O 83: 2.01 2.83 0.04; O 145: 1.36 1.90 2.61; O 135: -1.24 3.21 -0.69; In 37: 3.41 -1.20 -0.37; O 72: 0.41 -2.32 2.88; In 17: -2.03 -3.21 -0.52; O 106: 0.84 2.74 -2.58; O 98: -3.37 -2.01 0.62; O 104: -1.99 2.89 1.88", "about_this_form": ["In r²SCAN this form's highest filled level lies over the conduction edge or within 0.3 eV of it, so in a larger cell the band may take its electrons.", "Its H is bonded as at charge +1, and metals nearby trap the two further electrons. Except in Ga-rich films with no In, such forms nearly always lie over their site's form at +1 in HSE06, even with the Fermi level at the conduction edge.", "The film doesn't go back once this defect is undone, so its changes include a lasting rearrangement."], "nuclei": [{"nucleus": "²H of atom 168", "is": "a hydroxyl's H", "neighbours_(and_how_many_O_each_metal_has)": "nearest O at 0.983 and 1.65 Å; its O has Zn at 2.05 Å (4 O), In at 2.13 Å (6 O), In at 2.26 Å (5 O)", "C_Q_MHz": {"r²SCAN": 0.224, "LAK": 0.222, "HSE06": 0.226}, "η": {"r²SCAN": 0.1, "LAK": 0.11, "HSE06": 0.1}}, {"nucleus": "¹⁷O of atom 112", "is": "a hydroxyl's O", "neighbours_(and_how_many_O_each_metal_has)": "Zn at 2.05 Å (4 O), In at 2.13 Å (6 O), In at 2.26 Å (5 O); H at 0.983 Å", "from_the_defect_Å": 0.98, "in_the_perfect_film": "In at 2.02 Å (5 O), In at 2.07 Å (5 O), In at 2.07 Å (6 O)", "moved_from_there_Å": 2.2, "in_the_perfect_film_in_r²SCAN": {"C_Q_MHz": 5.07, "η": 0.2}, "C_Q_MHz": {"r²SCAN": -4.79, "LAK": -5.09, "HSE06": -4.85}, "η": {"r²SCAN": 0.18, "LAK": 0.14, "HSE06": 0.17}}, {"nucleus": "¹¹⁵In of atom 5", "is": "a metal with a share of the trapped electrons", "neighbours": "O at 2.14, 2.15, 2.18 and 2.39 Å; nearest metal In at 2.98 Å", "from_the_defect_Å": 2.41, "in_the_perfect_film": "O at 2.02, 2.09, 2.09, 2.10 and 2.21 Å; nearest metal Zn at 3.15 Å", "moved_from_there_Å": 0.32, "s_electrons_gained_in_r²SCAN": 0.11, "in_the_perfect_film_in_r²SCAN": {"C_Q_MHz": 168, "η": 0.74}, "C_Q_MHz": {"r²SCAN": -174, "LAK": -181, "HSE06": -186}, "η": {"r²SCAN": 0.97, "LAK": 0.97, "HSE06": 1.0}}, {"nucleus": "¹¹⁵In of atom 26", "is": "a metal with a share of the trapped electrons", "neighbours": "O at 2.13, 2.17, 2.19 and 2.33 Å; nearest metal In at 2.98 Å", "from_the_defect_Å": 3.35, "in_the_perfect_film": "O at 2.07, 2.12, 2.12, 2.14 and 2.28 Å; nearest metal Zn at 3.20 Å", "moved_from_there_Å": 0.28, "s_electrons_gained_in_r²SCAN": 0.1, "in_the_perfect_film_in_r²SCAN": {"C_Q_MHz": -228, "η": 0.69}, "C_Q_MHz": {"r²SCAN": -151, "LAK": -166, "HSE06": -165}, "η": {"r²SCAN": 0.77, "LAK": 0.71, "HSE06": 0.74}}], "other_atoms_within_4_Å": {"columns": "the atom (and its neighbours), its distance from the defect in Å, C_Q in MHz in the perfect film in r²SCAN, the same here in r²SCAN, LAK and HSE06, and η here in r²SCAN", "rows": ["O 86 (In3Zn) 1.65 -3.03 -2.75 -2.57 -2.87 0.50", "In 23 (5 O) 2.55 111 98 97 102 0.86", "Zn 65 (4 O) 2.61 23.7 25.8 26.2 26.3 0.53", "In 44 (5 O, was 4 O) 2.71 156 197 194 206 0.27", "In 31 (6 O) 2.83 172 161 159 168 0.19", "O 116 (In3Zn) 2.85 -3.03 -2.62 -2.50 -2.74 0.25", "O 130 (In2Zn) 2.90 5.06 4.47 4.19 4.71 0.78", "Zn 50 (4 O) 3.00 22.8 21.2 21.5 21.6 0.91", "O 155 (In2Zn2) 3.09 -3.49 -3.30 -3.25 -3.44 0.68", "O 107 (In2Zn) 3.35 -4.01 -4.19 -4.00 -4.38 0.94", "O 124 (In2Zn) 3.37 3.05 3.46 3.15 3.70 0.52", "O 83 (In3Zn) 3.47 2.15 2.78 2.60 2.88 0.75", "O 145 (In4) 3.50 -2.65 3.13 2.91 3.21 0.85", "O 135 (In3Zn) 3.51 3.17 1.36 1.30 1.45 0.68", "In 37 (5 O) 3.64 -108 111 110 -116 0.99", "O 72 (In3Zn) 3.72 3.39 2.76 2.54 2.84 0.50", "In 17 (6 O) 3.83 -135 -91 -88 -97 0.95", "O 106 (InZn3) 3.86 2.08 2.43 2.32 2.52 0.40", "O 98 (In3Zn) 3.97 -2.16 2.65 2.46 -2.77 0.95", "O 104 (In2Zn2) 3.98 -2.40 2.39 2.21 2.52 0.79"]}, "run_times": ["r²SCAN ground state, with core levels and field gradients, in VASP, 2 runs (168 to 169 atoms): 576 to 589 s each on 16 vCPUs (Intel Xeon).", "LAK ground state, with core levels and field gradients, in VASP (169 atoms): 655 s on 16 vCPUs (Intel Xeon).", "HSE06 ground state, with core levels and field gradients, in VASP (169 atoms): 2,734 s on 16 vCPUs (AMD EPYC)."]}